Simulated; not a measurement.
{"formula": "SrNb2O6", "space_group": "P6_3/mcm", "property": "lattice thermal conductivity", "of": {"temperature_K": 300}, "method": {"name": "harmonic phonons by finite displacements in r²SCAN", "program": "Our DFT code for the forces and phonopy 4.13 for the interpolation, with our own scripts for the force constants and sums", "known_error": "In our tests of r²SCAN, 11 of 136 crystals with a measured structure had an imaginary mode, and in 7 crystals whose lowest mode was at 20i to 73i cm⁻¹, VASP's lay within 9 cm⁻¹ of it."}, "notes": ["The remaining notes are on the crystal's structure and ground state.", "In a wide-gap oxide of Ti, V, Nb, Ta, Mo or W, the gap in r²SCAN is typically 0 to 15% below the measured edge of absorption, by our tests."], "caution": "Some of these results are doubtful; see the notes after them.", "values": {"conductivity_W_per_m_K": null}, "structure": {"cell": {"a": 5.301, "c": 10.715}, "sites": [["Sr", "2a", 0, 0, 0.25], ["Nb", "4d", "1/3", "2/3", 0], ["O", "12k", 0.3802, 0, 0.1023]], "relaxed_in": "r²SCAN", "starting_structure": "a calculated one from the Open Quantum Materials Database"}, "ground_state": {"method": "r²SCAN", "program": "our DFT code", "energy_above_hull_meV_per_atom": 39, "magnetic_order": "none"}, "notes_on_the_results": {"notes": ["No conductivity was calculated, since the Boltzmann equation needs every phonon to be real.", "There are imaginary modes at 2 of the 4 wavevectors that were calculated. The lowest calculated mode is 102i cm⁻¹ at Γ. It has 100% of its kinetic energy on Nb, and moves the atoms mostly along c. Nb moves furthest. So the crystal would distort at 0 K, unless zero-point motion prevents it. Heat can make such a structure stable, which harmonic phonons can't show.", "The remaining notes are on the crystal's structure and ground state.", "The crystal lies 39 meV per atom above another structure of this formula, a measured one (COD 1530911) in space group P2_1/c."]}, "run_times": {"this_property": ["Our DFT code, r²SCAN single point (18 atoms, 144 k-points): 15 s on 4 vCPUs (AMD EPYC).", "Our DFT code, r²SCAN single point, 27 runs: from 11 s (18 atoms, 144 k-points) to 40 s (36 atoms, 72 k-points) on 16 vCPUs (AMD EPYC), summing to 12 min.", "Our DFT code, r²SCAN DFPT permittivity and Born charges with their ground state (18 atoms, 75 k-points, further k-points of its own for the field's response): 14 s on 16 vCPUs (AMD EPYC).", "phonopy, phonon spectrum and thermal properties from given force constants (18 atoms): 4 s on 4 vCPUs (AMD EPYC).", "phonopy, phonon density of states from given force constants (18 atoms): 2 s on 4 vCPUs (AMD EPYC).", "Together these used 3.4 vCPU-hours."]}}